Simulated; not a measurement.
{"formula": "Nb6CrGa2", "space_group": "P-62m", "property": "orbital make-up of the electronic states", "method": {"name": "r²SCAN, with Löwdin's projections of the states", "program": "our DFT code", "known_error": "In our tests on 61 crystals, our DFT code and VASP agreed within 0.05 eV on a centre and 1 point on a share nine times in ten, but another choice of orbitals often changes a share by 10 to 60% of itself, and typically moves a centre by 0.1 eV, or by 0.3 for an early metal's d and 0.7 for a metal's p."}, "notes": ["Our DFT code projects the states on free atoms' orbitals, made orthogonal by Löwdin's method, and our own script averages over energy, so counts and shares are approximate.", "A shell's centre is the mean energy of the middle 80% of its filled states, over all its element's atoms, and its marks are the means around their 10% and 90% points. Its count includes its share of the bonds, so a formally empty shell has one too.", "Energies are from the Fermi level, and states are counted down to −17 eV. A shell may have gaps between its marks, so its centre is a mean and needn't be a level. Weight in a distant band can pull a mark far out, and the centre too.", "Densities of states are of both spins, and are converged to about 5%, except beside narrow peaks and in dips. Those at the Fermi level are averaged over about 0.1 eV, so beside a steep edge they take in its tail.", "The rest of the states lies in shells that aren't named, such as most elements' outer s, or in no orbital, as between the atoms. Most metals' empty p shells aren't projected on, so their neighbours' counts and shares take in part of that weight.", "The remaining notes are on the crystal's structure and ground state.", "r²SCAN puts the magnetic metals Cr, Fe and Co too low in energy beside many of their compounds, so one that has been made can seem unstable, most of all where that element is among its competing phases."], "values": {"filled_shells": {"Nb 4d": {"electrons_per_atom": 4.2, "centre_eV": -1.86, "lower_mark_eV": -4.0, "upper_mark_eV": -0.4}, "Cr 3d": {"electrons_per_atom": 5.1, "centre_eV": -1.78, "lower_mark_eV": -3.1, "upper_mark_eV": -0.5}, "Ga 4s": {"electrons_per_atom": 1.0, "centre_eV": -6.9, "lower_mark_eV": -8.2, "upper_mark_eV": -3.4}, "Ga 4p": {"electrons_per_atom": 2.3, "centre_eV": -2.52, "lower_mark_eV": -4.8, "upper_mark_eV": -0.7}}, "states_at_the_fermi_level_per_eV_per_atom": 0.86, "mean_states_per_eV_per_atom_in_ranges_from_the_fermi_level": {"−1.5 to 0 eV": 1.09, "−0.3 to 0 eV": 0.88, "0 to 0.3 eV": 0.72, "0 to 1.5 eV": 0.6}, "shares_at_the_fermi_level_percent": {"Nb 4d": 67, "Cr 3d": 16, "Ga 4p": 5, "the rest": 11}, "states_at_the_fermi_level_per_eV_per_atom_of_its_element": {"Nb 4d": 0.86, "Cr 3d": 1.26, "Ga 4s": 0.016, "Ga 4p": 0.21}}, "structure": {"cell": {"a": 7.26, "c": 3.317}, "sites": [["Nb", "3f", 0.4133, 0, 0], ["Nb", "3g", 0.7421, 0, 0.5], ["Cr", "1a", 0, 0, 0], ["Ga", "2d", "1/3", "2/3", 0.5]], "relaxed_in": "r²SCAN", "starting_structure": "a calculated one from the Alexandria database"}, "ground_state": {"method": "r²SCAN", "program": "our DFT code", "energy_above_hull_meV_per_atom": 114, "magnetic_order": "none"}, "notes_on_the_results": {"notes": ["Within 1.5 eV of the Fermi level the density of states, per eV and atom and averaged over about 0.1 eV, is highest (1.55) at the lower end of that range. Within 1.5 eV of the Fermi level it is lowest (0.46) at +0.45 eV."]}, "run_times": {"this_property": ["Our DFT code, r²SCAN single point with density of states (9 atoms, 396 k-points, 2,420-point k-mesh for the density of states): 33 s on 16 vCPUs (Intel Xeon)."]}}